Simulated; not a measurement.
{"formula": "Ba4Te3S", "space_group": "P2/c", "property": "electric field gradients and quadrupole couplings", "method": {"name": "r²SCAN+rVV10", "program": "dft", "known_error": "In our tests on 74 crystals, 83 quadrupole couplings of various elements lay typically 10% from the measured ones, and within 25% four times in five, though small ones can be far off."}, "notes": ["The gradients are for atoms at rest. Vzz is the tensor's principal value of largest size. A coupling is the size of eQVzz/h, for the isotope's tabulated quadrupole moment Q (Stone, IAEA, INDC(NDS)-0833, 2021). A site's number counts its element's sites in the structure's order.", "Spin–orbit coupling is left out, which can move the gradients at and beside Te. In our tests it moved some heavy elements' by next to nothing, and Bi's in Bi₂Se₃ by over half.", "The remaining notes are on the crystal's structure and ground state.", "The gap in r²SCAN+rVV10 is typically 20 to 30% too narrow, by our tests.", "With spin–orbit coupling a gap in r²SCAN+rVV10 is usually too narrow, so it needn't be nearer the real one than the gap without."], "values": {"sites": {"Ba1": {"Vzz_1e21_V_per_m2": 2.67, "asymmetry": 0.4, "isotope": "137Ba", "quadrupole_coupling_size_MHz": 15.2, "highest_NQR_line_MHz": 7.82}, "Ba2": {"Vzz_1e21_V_per_m2": -2.36, "asymmetry": 0.47, "isotope": "137Ba", "quadrupole_coupling_size_MHz": 13.5, "highest_NQR_line_MHz": 6.98}, "Te1": {"Vzz_1e21_V_per_m2": -4.04, "asymmetry": 0.14}, "Te2": {"Vzz_1e21_V_per_m2": 4.01, "asymmetry": 0.62}, "Te3": {"Vzz_1e21_V_per_m2": -2.22, "asymmetry": 0.28}, "S": {"Vzz_1e21_V_per_m2": -0.4, "asymmetry": 0.36, "Vzz_axis": "along a", "isotope": "33S", "quadrupole_coupling_size_MHz": 0.663, "highest_NQR_line_MHz": 0.339}}}, "structure": {"cell": {"a": 8.417, "b": 9.72, "c": 8.393, "beta": 109.52}, "sites": [["Ba", "4g", 0.2559, 0.1351, 0.0108], ["Ba", "4g", 0.2681, 0.3842, 0.4962], ["Te", "2e", 0, 0.1259, 0.25], ["Te", "2e", 0, 0.6237, 0.25], ["Te", "2f", 0.5, 0.8735, 0.25], ["S", "2f", 0.5, 0.3789, 0.25]], "relaxed_in": "r²SCAN+rVV10", "starting_structure": "a calculated one from the Alexandria database"}, "ground_state": {"method": "r²SCAN+rVV10", "program": "dft", "energy_above_hull_meV_per_atom": 31, "magnetic_order": "none"}, "notes_on_the_results": {"notes": ["By Löwdin's projections, S's p orbital along the axis of Vzz holds 1.63 electrons, and the two across it 1.63 each on average. These counts move charge from anions to cations, so they compare only between sites with like neighbours, and to about 0.03 electron. In our tests an imbalance of under 0.2 electron followed the gradient poorly."]}, "run_times": {"this_property": ["r²SCAN+rVV10 single point with electric field gradients (16 atoms, 60 k-points): 17 s on 16 vCPUs (AMD EPYC).", "r²SCAN+rVV10 single point (16 atoms, 60 k-points): 29 s on 16 vCPUs (AMD EPYC).", "Together these used 12 vCPU-minutes."]}}